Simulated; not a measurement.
{"material": "HfGe on InP(110)", "family": "metallic compounds on III–V and II–VI semiconductors", "design": {"semiconductor": "InP", "face": "(110)", "contact": "HfGe"}, "name": "HfGe on InP(110)", "semiconductor": "InP", "semiconductor_face": "(110)", "contact": "HfGe", "contact_structure": "FeB type", "contact_space_group": "Pnma", "spin": "none, so any magnetic order is left out", "terminating_element": null, "segregated_element": null, "method": "Periodic cells of alternating semiconductor and contact, each with two interfaces and its own orientation of the contact, which takes the strain. The learned potential PET-MAD chose each cell's endings and arrangement. Our DFT code then relaxed all but the semiconductor's middle in r²SCAN (PAW, 480 eV). A barrier joins r²SCAN's Fermi level to the bulk's HSE06 band edges through the electrostatic potential in that middle, with spin–orbit coupling in the valence edge. It and the interface energy are means of the cell's two interfaces. The interface energy is against the bulk semiconductor and the strained contact, whose strain energy is the learned potential's, at the chemical potentials given, which are in the middle of any range that is left free, and against the pure element for any added atoms. That with no reservoir has each cell at the potentials that favour it least, of those that the two crystals allow. A relaxation has settled once its forces are under 0.12 eV/Å and the next step promises under 0.03 eV, or once they are under 0.35 eV/Å and two steps have gained under 0.03 eV.", "check_against_measurements": {"summary": "This method failed its comparison with measurements on such contacts. Against 47 published barriers of cleanly laid contacts on III–V crystals, nearly all pure metals and two on an antimony-covered face, it was 0.30 eV off (root mean square), and 0.19 eV too low on average. The difference between two contacts on one crystal was 0.22 eV off, which is worse than the 0.17 eV of predicting none, though the difference between two semiconductors under one metal did beat that. These compounds, the ordered alloys and interface energies are unchecked. So these values are this method's, and aren't known to be a real contact's.", "properties": {}}, "notes": ["every interface is clean and at 0 K; the search lets the outer 3 to 4 Å of each crystal mix, which for a reactive metal can take up most or all of the contact, as that may be only 11 Å thick", "the search is short and can miss the lowest arrangement, and the barriers have no image lowering or band bending", "the k-mesh is shifted to leave out the zone's centre, so states at a band's very edge aren't sampled; a negative barrier means that the Fermi level lies in the band, and its size is rough", "VASP supplied the band edges' small steps from the k-mesh to the true extrema, and the spin–orbit shift"], "caution": "Some of these results are doubtful; see the notes after them.", "electron_barrier_eV": 0.21, "hole_barrier_eV": 1.13, "hse06_band_gap_eV": 1.34, "interface_energy_J_per_m2": 0.66, "interface_energy_with_no_reservoir_J_per_m2": 1.13, "values_are": "means over the cells", "cells_without_a_result": 0, "barrier_standard_error_eV": 0.32, "barrier_standard_error_is": "from these cells' scatter", "chemical_potentials_against_the_elements_eV": {"In": -0.38, "P": -0.38, "Hf": -0.69, "Ge": -0.69}, "cells": [{"contact_face": "(101)", "contact_strains_percent": [0.6, -4.8], "area_angstrom2": 98.6, "formula": "Ge36Hf46In56P56", "electron_barrier_eV": 0.53, "hole_barrier_eV": 0.81, "interface_energy_J_per_m2": 0.58, "k_mesh": [4, 2, 1], "largest_force_eV_per_angstrom": 0.059, "relaxation_settled": true, "thickest_mixed_layer_angstrom": 0.4, "contact_atoms": 82, "contact_atoms_over_3.6_angstrom_from_the_semiconductors": 50, "structure_from_the_learned_potential": {"lattice_angstrom": [[8.349, 0.0, 0.0], [0.0, 11.807, 0.0], [-2.985, -1.005, 44.414]], "species": ["Ge", "Ge", "Ge", "Hf", "Hf", "Hf", "Ge", "Ge", "Ge", "Ge", "Ge", "Ge", "Hf", "Hf", "Ge", "Hf", "Ge", "Ge", "Hf", "Hf", "Hf", "Hf", "Hf", "Hf", "P", "P", "P", "P", "Hf", "Hf", "In", "In", "In", "In", "P", "P", "In", "In", "In", "In", "P", "P", "P", "In", "P", "In", "P", "In", "P", "In", "P", "In", "P", "In", "In", "P", "In", "P", "In", "In", "In", "In", "P", "P", "P", "P", "In", "In", "In", "In", "P", "P", "P", "P", "In", "In", "In", "In", "P", "P", "P", "P", "In", "In", "In", "In", "P", "P", "P", "P", "In", "In", "In", "In", "P", "P", "P", "P", "In", "In", "In", "In", "P", "P", "P", "P", "P", "In", "P", "In", "In", "P", "In", "P", "In", "P", "In", "P", "In", "P", "In", "P", "P", "P", "In", "In", "In", "In", "P", "P", "In", "In", "In", "In", "Hf", "Hf", "P", "P", "P", "P", "Hf", "Hf", "Hf", "Hf", "Hf", "Hf", "Ge", "Ge", "Hf", "Ge", "Hf", "Hf", "Ge", "Ge", "Ge", "Ge", "Ge", "Ge", "Hf", "Hf", "Hf", "Ge", "Ge", "Ge", "Hf", "Hf", "Hf", "Hf", "Hf", "Hf", "Ge", "Ge", "Ge", "Hf", "Hf", "Hf", "Ge", "Ge", "Ge", "Ge", "Ge", "Ge", "Hf", "Hf", "Hf", "Ge", "Ge", "Ge", "Hf", "Hf", "Hf", "Hf", "Hf", "Hf"], "cartesian_positions_angstrom": [[5.45, 10.278, -18.77], [5.42, 2.449, -18.769], [5.442, 6.287, -18.778], [3.565, 4.382, -18.777], [3.581, 8.312, -18.762], [3.576, 0.412, -18.749], [0.721, 4.384, -18.408], [0.743, 0.415, -18.372], [0.726, 8.312, -18.35], [2.162, 2.414, -17.532], [2.142, 6.344, -17.509], [2.166, 10.241, -17.393], [7.714, 2.424, -17.134], [7.699, 6.315, -17.064], [5.9, 8.304, -17.035], [7.701, 10.286, -16.98], [5.896, 0.475, -16.975], [5.936, 4.362, -16.704], [4.323, 6.353, -16.114], [4.3, 2.424, -16.036], [4.389, 10.293, -16.014], [1.641, 0.507, -15.659], [1.583, 4.385, -15.616], [1.656, 8.209, -15.55], [0.078, 2.437, -14.649], [0.168, 6.264, -14.514], [3.983, 8.267, -14.446], [3.864, 0.433, -14.393], [6.552, 7.923, -14.314], [6.473, 0.897, -14.201], [8.297, 10.293, -14.071], [4.643, 4.384, -13.871], [2.423, 2.61, -13.312], [2.524, 9.557, -12.732], [6.266, 7.634, -11.681], [6.099, 1.328, -11.655], [0.03, 6.248, -11.584], [4.329, 5.921, -11.535], [8.268, 11.736, -11.497], [4.018, 11.591, -11.401], [2.244, 7.407, -11.307], [2.013, 1.388, -11.196], [8.292, 4.496, -9.616], [6.252, 2.906, -9.557], [4.217, 4.446, -9.42], [6.292, 8.874, -9.407], [0.043, 10.307, -9.378], [2.063, 3.081, -9.338], [4.202, 10.285, -9.214], [2.124, 8.813, -9.197], [6.298, 1.527, -7.368], [8.304, 5.837, -7.364], [6.274, 7.373, -7.331], [8.356, 11.82, -7.306], [4.209, 5.882, -7.305], [2.085, 1.516, -7.303], [4.203, 0.067, -7.252], [2.069, 7.274, -7.212], [2.087, 2.952, -5.218], [2.087, 8.855, -5.218], [6.262, 2.952, -5.218], [6.262, 8.855, -5.218], [0.0, 10.331, -5.218], [0.0, 4.428, -5.218], [4.174, 10.331, -5.218], [4.174, 4.428, -5.218], [4.174, 5.904, -3.131], [4.174, 0.0, -3.131], [0.0, 5.904, -3.131], [0.0, 0.0, -3.131], [2.087, 1.476, -3.131], [2.087, 7.38, -3.131], [6.262, 1.476, -3.131], [6.262, 7.38, -3.131], [6.262, 8.855, -1.044], [6.262, 2.952, -1.044], [2.087, 8.855, -1.044], [2.087, 2.952, -1.044], [4.174, 4.428, -1.044], [4.174, 10.331, -1.044], [0.0, 4.428, -1.044], [0.0, 10.331, -1.044], [0.0, 0.0, 1.044], [0.0, 5.904, 1.044], [4.174, 0.0, 1.044], [4.174, 5.904, 1.044], [6.262, 7.38, 1.044], [6.262, 1.476, 1.044], [2.087, 7.38, 1.044], [2.087, 1.476, 1.044], [2.087, 2.952, 3.131], [2.087, 8.855, 3.131], [6.262, 2.952, 3.131], [6.262, 8.855, 3.131], [0.0, 10.331, 3.131], [0.0, 4.428, 3.131], [4.174, 10.331, 3.131], [4.174, 4.428, 3.131], [4.174, 5.904, 5.218], [4.174, 0.0, 5.218], [0.0, 5.904, 5.218], [0.0, 0.0, 5.218], [2.087, 1.476, 5.218], [2.087, 7.38, 5.218], [6.262, 1.476, 5.218], [6.262, 7.38, 5.218], [0.02, 4.319, 7.211], [6.23, 8.92, 7.254], [8.352, 10.369, 7.301], [2.078, 8.866, 7.307], [6.227, 2.927, 7.307], [4.164, 4.418, 7.327], [2.131, 2.882, 7.366], [4.138, 10.381, 7.368], [8.313, 5.853, 9.2], [6.237, 7.324, 9.211], [0.023, 0.123, 9.34], [2.047, 7.35, 9.376], [4.142, 5.916, 9.402], [6.221, 1.49, 9.42], [4.183, 11.758, 9.558], [2.144, 1.538, 9.616], [0.081, 10.226, 11.188], [8.196, 4.446, 11.309], [6.418, 8.63, 11.396], [2.176, 8.772, 11.499], [6.104, 2.964, 11.537], [2.056, 3.286, 11.594], [4.343, 10.176, 11.65], [4.169, 4.675, 11.671], [7.913, 6.599, 12.732], [8.014, 11.438, 13.307], [5.782, 1.405, 13.853], [2.141, 7.321, 14.063], [3.965, 9.73, 14.198], [3.883, 4.951, 14.299], [6.574, 9.268, 14.388], [6.451, 5.296, 14.436], [1.915, 3.29, 14.496], [2.016, 11.272, 14.638], [0.43, 5.236, 15.536], [0.507, 1.409, 15.607], [0.451, 9.34, 15.65], [6.046, 7.32, 16.001], [6.141, 11.261, 16.027], [6.112, 3.38, 16.098], [4.502, 1.391, 16.698], [4.546, 9.312, 16.972], [2.737, 7.316, 16.973], [4.536, 5.328, 17.022], [2.732, 3.341, 17.048], [2.725, 11.26, 17.124], [8.269, 7.267, 17.383], [8.291, 3.371, 17.495], [8.278, 11.246, 17.527], [1.359, 5.341, 18.334], [1.355, 9.253, 18.363], [1.367, 1.411, 18.398], [6.866, 9.245, 18.748], [6.85, 5.338, 18.75], [6.871, 1.409, 18.768], [4.992, 3.313, 18.762], [5.026, 11.279, 18.757], [4.991, 7.309, 18.76], [3.539, 9.288, 19.871], [3.524, 1.384, 19.929], [3.528, 5.328, 19.862], [0.83, 11.232, 20.249], [0.82, 3.383, 20.239], [0.822, 7.292, 20.201], [7.7, 9.257, 21.333], [7.688, 1.398, 21.345], [7.681, 5.345, 21.332], [5.832, 11.218, 21.374], [5.819, 3.374, 21.369], [5.821, 7.311, 21.357], [3.011, 11.218, 21.758], [3.002, 3.372, 21.74], [3.004, 7.308, 21.719], [4.454, 9.265, 22.684], [4.452, 1.383, 22.655], [4.443, 5.348, 22.647], [1.632, 9.256, 23.049], [1.627, 1.39, 23.033], [1.626, 5.351, 23.03], [8.118, 11.222, 23.076], [8.116, 3.372, 23.055], [8.113, 7.307, 23.064], [6.635, 9.258, 24.198], [6.632, 1.393, 24.158], [6.625, 5.35, 24.158], [3.921, 11.251, 24.541], [3.93, 3.362, 24.467], [3.921, 7.29, 24.531]]}, "structure_relaxed_in_r2scan": {"lattice_angstrom": [[8.349, 0.0, 0.0], [0.0, 11.807, 0.0], [-2.976, -1.026, 44.54]], "species": ["Ge", "Ge", "Ge", "Hf", "Hf", "Hf", "Ge", "Ge", "Ge", "Ge", "Ge", "Ge", "Hf", "Hf", "Ge", "Hf", "Ge", "Ge", "Hf", "Hf", "Hf", "Hf", "Hf", "Hf", "P", "P", "P", "P", "Hf", "Hf", "In", "In", "In", "In", "P", "P", "In", "In", "In", "In", "P", "P", "P", "In", "P", "In", "P", "In", "P", "In", "P", "In", "P", "In", "In", "P", "In", "P", "In", "In", "In", "In", "P", "P", "P", "P", "In", "In", "In", "In", "P", "P", "P", "P", "In", "In", "In", "In", "P", "P", "P", "P", "In", "In", "In", "In", "P", "P", "P", "P", "In", "In", "In", "In", "P", "P", "P", "P", "In", "In", "In", "In", "P", "P", "P", "P", "P", "In", "P", "In", "In", "P", "In", "P", "In", "P", "In", "P", "In", "P", "In", "P", "P", "P", "In", "In", "In", "In", "P", "P", "In", "In", "In", "In", "Hf", "Hf", "P", "P", "P", "P", "Hf", "Hf", "Hf", "Hf", "Hf", "Hf", "Ge", "Ge", "Hf", "Ge", "Hf", "Hf", "Ge", "Ge", "Ge", "Ge", "Ge", "Ge", "Hf", "Hf", "Hf", "Ge", "Ge", "Ge", "Hf", "Hf", "Hf", "Hf", "Hf", "Hf", "Ge", "Ge", "Ge", "Hf", "Hf", "Hf", "Ge", "Ge", "Ge", "Ge", "Ge", "Ge", "Hf", "Hf", "Hf", "Ge", "Ge", "Ge", "Hf", "Hf", "Hf", "Hf", "Hf", "Hf"], "cartesian_positions_angstrom": [[5.443, 10.311, -18.851], [5.439, 2.487, -18.822], [5.45, 6.327, -18.843], [3.6, 4.413, -18.801], [3.582, 8.346, -18.835], [3.585, 0.456, -18.82], [0.69, 4.415, -18.487], [0.702, 0.462, -18.435], [0.699, 8.333, -18.408], [2.166, 2.449, -17.59], [2.165, 6.369, -17.566], [2.179, 10.278, -17.458], [7.702, 2.495, -17.17], [7.681, 6.311, -17.132], [5.905, 8.32, -17.1], [7.698, 10.313, -17.036], [5.9, 0.519, -17.053], [5.981, 4.393, -16.432], [4.327, 6.405, -16.133], [4.286, 2.444, -16.055], [4.415, 10.321, -16.061], [1.652, 0.534, -15.721], [1.583, 4.403, -15.666], [1.663, 8.219, -15.624], [0.093, 2.458, -14.653], [0.163, 6.303, -14.579], [3.992, 8.331, -14.461], [3.88, 0.42, -14.416], [6.553, 7.946, -14.364], [6.496, 0.872, -14.272], [8.309, 10.309, -14.118], [4.42, 4.498, -13.868], [2.451, 2.494, -13.365], [2.446, 9.546, -12.749], [6.271, 7.629, -11.689], [6.111, 1.305, -11.688], [0.001, 6.252, -11.426], [4.314, 5.941, -11.497], [8.278, 11.71, -11.534], [4.018, 11.542, -11.431], [2.214, 7.399, -11.32], [2.029, 1.374, -11.208], [8.29, 4.443, -9.562], [6.248, 2.86, -9.572], [4.234, 4.435, -9.416], [6.291, 8.879, -9.405], [0.042, 10.307, -9.383], [2.086, 3.064, -9.347], [4.194, 10.279, -9.216], [2.12, 8.802, -9.209], [6.292, 1.517, -7.364], [8.302, 5.839, -7.354], [6.275, 7.375, -7.33], [8.353, 11.818, -7.314], [4.212, 5.882, -7.308], [2.086, 1.51, -7.302], [4.202, 0.06, -7.257], [2.068, 7.275, -7.213], [2.087, 2.952, -5.218], [2.087, 8.855, -5.218], [6.262, 2.952, -5.218], [6.262, 8.855, -5.218], [0.0, 10.331, -5.218], [0.0, 4.428, -5.218], [4.174, 10.331, -5.218], [4.174, 4.428, -5.218], [4.174, 5.904, -3.131], [4.174, 0.0, -3.131], [0.0, 5.904, -3.131], [0.0, 0.0, -3.131], [2.087, 1.476, -3.131], [2.087, 7.38, -3.131], [6.262, 1.476, -3.131], [6.262, 7.38, -3.131], [6.262, 8.855, -1.044], [6.262, 2.952, -1.044], [2.087, 8.855, -1.044], [2.087, 2.952, -1.044], [4.174, 4.428, -1.044], [4.174, 10.331, -1.044], [0.0, 4.428, -1.044], [0.0, 10.331, -1.044], [0.0, 0.0, 1.044], [0.0, 5.904, 1.044], [4.174, 0.0, 1.044], [4.174, 5.904, 1.044], [6.262, 7.38, 1.044], [6.262, 1.476, 1.044], [2.087, 7.38, 1.044], [2.087, 1.476, 1.044], [2.087, 2.952, 3.131], [2.087, 8.855, 3.131], [6.262, 2.952, 3.131], [6.262, 8.855, 3.131], [0.0, 10.331, 3.131], [0.0, 4.428, 3.131], [4.174, 10.331, 3.131], [4.174, 4.428, 3.131], [4.174, 5.904, 5.218], [4.174, 0.0, 5.218], [0.0, 5.904, 5.218], [0.0, 0.0, 5.218], [2.087, 1.476, 5.218], [2.087, 7.38, 5.218], [6.262, 1.476, 5.218], [6.262, 7.38, 5.218], [0.022, 4.317, 7.206], [6.236, 8.917, 7.254], [8.352, 10.363, 7.298], [2.082, 8.865, 7.31], [6.227, 2.928, 7.307], [4.162, 4.417, 7.321], [2.135, 2.882, 7.357], [4.145, 10.369, 7.359], [8.317, 5.841, 9.2], [6.244, 7.318, 9.203], [0.006, 0.11, 9.341], [2.046, 7.347, 9.372], [4.145, 5.923, 9.389], [6.205, 1.476, 9.408], [4.187, 11.714, 9.561], [2.148, 1.489, 9.566], [0.063, 10.218, 11.192], [8.221, 4.432, 11.305], [6.423, 8.582, 11.414], [2.162, 8.752, 11.519], [6.121, 2.978, 11.493], [2.086, 3.285, 11.451], [4.331, 10.154, 11.668], [4.168, 4.672, 11.664], [7.994, 6.582, 12.727], [7.988, 11.344, 13.344], [5.955, 1.485, 13.833], [2.133, 7.334, 14.09], [3.948, 9.71, 14.244], [3.884, 4.965, 14.325], [6.563, 9.249, 14.388], [6.443, 5.351, 14.426], [1.922, 3.317, 14.539], [2.003, 11.293, 14.627], [0.423, 5.238, 15.587], [0.503, 1.416, 15.64], [0.44, 9.364, 15.691], [6.023, 7.338, 16.027], [6.154, 11.276, 16.023], [6.108, 3.42, 16.088], [4.462, 1.409, 16.45], [4.543, 9.344, 17.024], [2.743, 7.333, 17.001], [4.532, 5.336, 17.056], [2.751, 3.329, 17.095], [2.734, 11.31, 17.146], [8.259, 7.296, 17.421], [8.268, 3.386, 17.526], [8.272, 11.27, 17.561], [1.385, 5.35, 18.366], [1.392, 9.282, 18.406], [1.396, 1.427, 18.454], [6.859, 9.275, 18.795], [6.852, 5.363, 18.786], [6.841, 1.426, 18.772], [4.986, 3.341, 18.806], [5.007, 11.305, 18.792], [4.997, 7.325, 18.817], [3.55, 9.296, 19.936], [3.539, 1.407, 19.995], [3.535, 5.354, 19.932], [0.816, 11.251, 20.284], [0.815, 3.399, 20.27], [0.813, 7.307, 20.234], [7.701, 9.277, 21.382], [7.689, 1.419, 21.369], [7.689, 5.354, 21.377], [5.847, 11.247, 21.423], [5.84, 3.384, 21.421], [5.841, 7.321, 21.41], [2.996, 11.238, 21.802], [2.988, 3.389, 21.787], [2.982, 7.325, 21.779], [4.485, 9.28, 22.726], [4.471, 1.403, 22.714], [4.47, 5.362, 22.698], [1.622, 9.28, 23.091], [1.62, 1.407, 23.087], [1.621, 5.357, 23.082], [8.115, 11.244, 23.132], [8.129, 3.384, 23.137], [8.115, 7.319, 23.115], [6.651, 9.272, 24.27], [6.648, 1.413, 24.228], [6.645, 5.357, 24.227], [3.917, 11.254, 24.573], [3.926, 3.377, 24.506], [3.924, 7.313, 24.564]]}}, {"contact_face": "(010)", "contact_strains_percent": [3.8, -4.1], "area_angstrom2": 73.9, "formula": "Ge27Hf30In32P36", "electron_barrier_eV": -0.11, "hole_barrier_eV": 1.44, "interface_energy_J_per_m2": 0.74, "k_mesh": [4, 4, 1], "largest_force_eV_per_angstrom": 0.106, "relaxation_settled": true, "thickest_mixed_layer_angstrom": 2.5, "contact_atoms": 57, "contact_atoms_over_3.6_angstrom_from_the_semiconductors": 37, "structure_from_the_learned_potential": {"lattice_angstrom": [[4.174, 5.904, 0.0], [-8.349, 5.904, 0.0], [-0.076, 1.589, 37.762]], "species": ["Ge", "Hf", "Ge", "Hf", "Hf", "Ge", "Hf", "Ge", "Hf", "Hf", "Hf", "Hf", "Ge", "Ge", "Ge", "Ge", "P", "Hf", "In", "P", "P", "In", "P", "P", "P", "In", "In", "In", "P", "In", "P", "In", "In", "P", "In", "In", "In", "P", "P", "P", "In", "In", "In", "P", "P", "P", "In", "In", "In", "P", "P", "P", "In", "In", "In", "P", "P", "P", "In", "In", "In", "P", "P", "P", "In", "In", "In", "P", "P", "P", "In", "P", "P", "In", "In", "P", "P", "In", "In", "P", "P", "Hf", "In", "P", "P", "Hf", "Hf", "Ge", "Ge", "Ge", "P", "Hf", "Hf", "Ge", "Ge", "Hf", "Ge", "Hf", "Hf", "Hf", "Ge", "Hf", "Hf", "Ge", "Ge", "Ge", "Ge", "Hf", "Hf", "Ge", "Ge", "Ge", "Ge", "Hf", "Hf", "Hf", "Hf", "Hf", "Hf", "Ge", "Ge", "Ge", "Ge", "Hf", "Hf"], "cartesian_positions_angstrom": [[0.024, 2.579, -15.8], [0.319, 5.541, -15.794], [-4.118, 5.5, -15.702], [-2.726, 3.226, -15.712], [-6.9, 6.24, -15.689], [2.9, 4.995, -15.7], [-3.825, 8.506, -15.651], [-1.178, 7.834, -15.549], [1.873, 3.209, -13.944], [-1.19, 1.214, -13.87], [-5.443, 3.925, -13.786], [-2.336, 6.234, -13.732], [-5.016, 6.782, -13.681], [-3.918, 10.659, -13.664], [-0.613, 4.158, -13.574], [-2.936, 3.361, -12.908], [-1.642, 7.911, -11.845], [-3.991, 8.844, -11.8], [0.104, 5.944, -11.593], [-6.424, 7.963, -11.586], [-2.068, 1.651, -11.506], [-6.024, 5.444, -11.278], [-4.032, 10.279, -9.57], [-4.267, 4.54, -9.425], [-0.038, 4.611, -9.402], [-2.116, 3.111, -9.384], [2.025, 3.125, -9.302], [-1.936, 8.709, -9.245], [-2.056, 1.507, -7.365], [-4.154, 11.789, -7.352], [-6.272, 7.414, -7.339], [-4.237, 5.876, -7.29], [0.036, 5.945, -7.243], [-2.11, 7.283, -7.22], [-2.087, 8.855, -5.218], [-6.262, 8.855, -5.218], [-2.087, 2.952, -5.218], [-4.174, 4.428, -5.218], [-4.174, 10.331, -5.218], [0.0, 4.428, -5.218], [-4.174, 5.904, -3.131], [-4.174, 11.807, -3.131], [0.0, 5.904, -3.131], [-2.087, 7.38, -3.131], [-6.262, 7.38, -3.131], [2.087, 7.38, -3.131], [-2.087, 8.855, -1.044], [-6.262, 8.855, -1.044], [-2.087, 2.952, -1.044], [-4.174, 4.428, -1.044], [-4.174, 10.331, -1.044], [0.0, 4.428, -1.044], [-4.174, 5.904, 1.044], [-8.349, 5.904, 1.044], [0.0, 5.904, 1.044], [-2.087, 7.38, 1.044], [-6.262, 7.38, 1.044], [2.087, 7.38, 1.044], [-2.087, 8.855, 3.131], [-6.262, 8.855, 3.131], [-2.087, 2.952, 3.131], [-4.174, 4.428, 3.131], [-4.174, 10.331, 3.131], [0.0, 4.428, 3.131], [-4.174, 5.904, 5.218], [-8.349, 5.904, 5.218], [0.0, 5.904, 5.218], [-2.087, 7.38, 5.218], [-6.262, 7.38, 5.218], [2.087, 7.38, 5.218], [2.071, 3.05, 7.155], [-0.044, 4.411, 7.2], [-4.165, 10.339, 7.293], [-2.077, 8.834, 7.342], [-2.086, 2.889, 7.339], [-4.14, 4.487, 7.5], [-6.442, 7.714, 9.338], [-8.29, 5.89, 9.42], [0.216, 5.569, 9.438], [-1.692, 7.316, 9.614], [-2.151, 1.603, 9.648], [-4.321, 3.464, 9.918], [-4.192, 6.557, 10.082], [0.929, 3.308, 10.613], [-2.453, 10.096, 10.713], [-1.206, 2.644, 12.053], [-2.226, 7.99, 12.267], [-0.882, 5.528, 12.285], [-8.112, 6.057, 12.311], [-5.031, 8.353, 12.345], [-3.724, 3.273, 12.411], [1.873, 4.766, 12.498], [-5.388, 5.439, 12.584], [2.867, 6.644, 14.239], [-0.064, 4.073, 14.227], [0.266, 7.125, 14.258], [-4.105, 7.12, 14.317], [-6.939, 7.752, 14.314], [-2.768, 4.83, 14.339], [-3.967, 10.071, 14.37], [-1.399, 9.419, 14.437], [-1.234, 2.617, 16.251], [-5.42, 5.56, 16.268], [-8.006, 6.134, 16.274], [-3.804, 3.164, 16.234], [-5.142, 8.511, 16.297], [-0.923, 5.592, 16.234], [1.813, 4.866, 16.186], [-2.384, 7.781, 16.357], [-0.01, 4.148, 18.162], [-4.235, 7.061, 18.255], [2.834, 6.524, 18.149], [-1.335, 9.51, 18.203], [-3.918, 10.069, 18.222], [0.269, 7.133, 18.18], [-6.978, 7.803, 18.214], [-2.792, 4.856, 18.162], [-1.281, 2.597, 20.073], [-5.466, 5.522, 20.192], [-8.024, 6.144, 20.147], [-3.854, 3.209, 20.1], [-5.137, 8.556, 20.158], [-1.0, 5.608, 20.09], [1.804, 4.886, 20.1], [-2.371, 7.861, 20.139]]}, "structure_relaxed_in_r2scan": {"lattice_angstrom": [[4.174, 5.904, 0.0], [-8.349, 5.904, 0.0], [-0.095, 1.6, 37.836]], "species": ["Ge", "Hf", "Ge", "Hf", "Hf", "Ge", "Hf", "Ge", "Hf", "Hf", "Hf", "Hf", "Ge", "Ge", "Ge", "Ge", "P", "Hf", "In", "P", "P", "In", "P", "P", "P", "In", "In", "In", "P", "In", "P", "In", "In", "P", "In", "In", "In", "P", "P", "P", "In", "In", "In", "P", "P", "P", "In", "In", "In", "P", "P", "P", "In", "In", "In", "P", "P", "P", "In", "In", "In", "P", "P", "P", "In", "In", "In", "P", "P", "P", "In", "P", "P", "In", "In", "P", "P", "In", "In", "P", "P", "Hf", "In", "P", "P", "Hf", "Hf", "Ge", "Ge", "Ge", "P", "Hf", "Hf", "Ge", "Ge", "Hf", "Ge", "Hf", "Hf", "Hf", "Ge", "Hf", "Hf", "Ge", "Ge", "Ge", "Ge", "Hf", "Hf", "Ge", "Ge", "Ge", "Ge", "Hf", "Hf", "Hf", "Hf", "Hf", "Hf", "Ge", "Ge", "Ge", "Ge", "Hf", "Hf"], "cartesian_positions_angstrom": [[0.038, 2.563, -15.817], [0.312, 5.56, -15.76], [-4.1, 5.505, -15.714], [-2.705, 3.231, -15.722], [-6.878, 6.208, -15.708], [2.89, 5.008, -15.725], [-3.844, 8.483, -15.719], [-1.193, 7.859, -15.58], [1.868, 3.185, -13.964], [-1.18, 1.216, -13.876], [-5.433, 3.929, -13.785], [-2.325, 6.256, -13.724], [-5.006, 6.803, -13.728], [-3.894, 10.632, -13.734], [-0.628, 4.169, -13.582], [-2.924, 3.315, -12.934], [-1.703, 7.937, -11.823], [-4.024, 8.92, -11.812], [0.051, 5.958, -11.556], [-6.425, 7.993, -11.568], [-2.068, 1.593, -11.505], [-5.922, 5.482, -11.306], [-4.057, 10.316, -9.558], [-4.239, 4.541, -9.437], [-0.054, 4.588, -9.382], [-2.121, 3.081, -9.411], [2.034, 3.126, -9.281], [-1.96, 8.755, -9.243], [-2.064, 1.509, -7.35], [-4.163, 11.783, -7.366], [-6.279, 7.398, -7.313], [-4.232, 5.872, -7.311], [0.026, 5.945, -7.256], [-2.114, 7.298, -7.221], [-2.087, 8.855, -5.218], [-6.262, 8.855, -5.218], [-2.087, 2.952, -5.218], [-4.174, 4.428, -5.218], [-4.174, 10.331, -5.218], [0.0, 4.428, -5.218], [-4.174, 5.904, -3.131], [-4.174, 11.807, -3.131], [0.0, 5.904, -3.131], [-2.087, 7.38, -3.131], [-6.262, 7.38, -3.131], [2.087, 7.38, -3.131], [-2.087, 8.855, -1.044], [-6.262, 8.855, -1.044], [-2.087, 2.952, -1.044], [-4.174, 4.428, -1.044], [-4.174, 10.331, -1.044], [0.0, 4.428, -1.044], [-4.174, 5.904, 1.044], [-8.349, 5.904, 1.044], [0.0, 5.904, 1.044], [-2.087, 7.38, 1.044], [-6.262, 7.38, 1.044], [2.087, 7.38, 1.044], [-2.087, 8.855, 3.131], [-6.262, 8.855, 3.131], [-2.087, 2.952, 3.131], [-4.174, 4.428, 3.131], [-4.174, 10.331, 3.131], [0.0, 4.428, 3.131], [-4.174, 5.904, 5.218], [-8.349, 5.904, 5.218], [0.0, 5.904, 5.218], [-2.087, 7.38, 5.218], [-6.262, 7.38, 5.218], [2.087, 7.38, 5.218], [2.071, 3.041, 7.17], [-0.031, 4.418, 7.185], [-4.167, 10.333, 7.273], [-2.073, 8.84, 7.374], [-2.08, 2.903, 7.354], [-4.144, 4.51, 7.495], [-6.484, 7.699, 9.334], [-8.312, 5.856, 9.432], [0.222, 5.6, 9.421], [-1.713, 7.299, 9.593], [-2.137, 1.61, 9.62], [-4.305, 3.448, 9.904], [-4.201, 6.574, 10.092], [0.849, 3.333, 10.562], [-2.47, 10.036, 10.657], [-1.209, 2.648, 12.059], [-2.219, 7.997, 12.264], [-0.917, 5.504, 12.265], [-8.115, 6.063, 12.32], [-5.041, 8.379, 12.364], [-3.726, 3.265, 12.388], [1.838, 4.747, 12.46], [-5.377, 5.425, 12.529], [2.844, 6.64, 14.226], [-0.034, 4.083, 14.271], [0.239, 7.093, 14.231], [-4.086, 7.11, 14.313], [-6.954, 7.734, 14.307], [-2.783, 4.796, 14.311], [-3.951, 10.071, 14.361], [-1.376, 9.446, 14.411], [-1.204, 2.619, 16.26], [-5.396, 5.549, 16.272], [-7.997, 6.113, 16.268], [-3.802, 3.141, 16.247], [-5.165, 8.518, 16.286], [-0.958, 5.596, 16.245], [1.81, 4.907, 16.219], [-2.366, 7.835, 16.344], [0.016, 4.139, 18.179], [-4.187, 7.059, 18.255], [2.834, 6.54, 18.178], [-1.315, 9.528, 18.241], [-3.913, 10.064, 18.219], [0.248, 7.12, 18.23], [-6.975, 7.766, 18.229], [-2.768, 4.82, 18.201], [-1.226, 2.603, 20.094], [-5.435, 5.53, 20.216], [-8.015, 6.116, 20.182], [-3.824, 3.186, 20.161], [-5.164, 8.546, 20.152], [-1.007, 5.626, 20.164], [1.793, 4.908, 20.146], [-2.374, 7.891, 20.171]]}}], "notes_on_the_results": {"notes": ["in cell 2 the two interfaces together are rich in the semiconductor's anions, as the search could choose among a face's endings and add atoms; a real contact with fewer to draw on could have another barrier", "at electron barriers under 0.09 eV the Fermi level is inside r²SCAN's own conduction band, whose electrons may hold the barrier up", "in 1 of its 2 cells the two crystals have mixed, so the interface isn't abrupt: the barrier there is that of the mixed layer found, and not of the contact's own crystal and face, and the interface energy includes the heat of that reaction, as far as this thin cell and short search let it go", "the search could add or remove atoms at the chemical potentials given, as if from a reservoir, and the interface energy includes what that gained; had the two crystals been their only source, with pure elements left over, the same cells would give 1.13 J/m², or less if those elements reacted in turn"]}, "run_times": ["structure search with the learned potential PET-MAD, 2 runs (125 to 194 atoms): 691 to 929 s each on 16 vCPUs (AMD EPYC).", "r²SCAN relaxation in our DFT code (194 atoms): 398 s on 60 vCPUs (Intel Xeon).", "r²SCAN single point in our DFT code (194 atoms): 952 s on 60 vCPUs (Intel Xeon).", "r²SCAN relaxation in our DFT code (125 atoms): 138 s on 16 vCPUs (AMD EPYC).", "r²SCAN single point in our DFT code (125 atoms): 201 s on 16 vCPUs (AMD EPYC)."]}